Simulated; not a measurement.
{"title": "SF₄ breaking its S–F bond, on bare Si(111), with adatoms and rest atoms (2×2)", "sort": "an etchant's dissociation", "process": "chemical etching, by neutral molecules or atoms in a vacuum, with no ions, light or solvent", "equation": "the surface + SF₄(g) → F (on 1 Si) + SF₃ (on 1 Si)", "notation": "A star marks an atom that is bound to the rest of the solid, a dot a dangling bond, and (g) one molecule or atom in the gas.", "surface": "bare Si(111), with adatoms and rest atoms (2×2).", "molecules": ["SF₄, sulfur tetrafluoride"], "series": [{"series": "A molecule breaks one of its bonds on a bare surface (the surface: bare Si(111), with adatoms and rest atoms (2×2))", "what_changes": "the etchant", "here": "SF₄"}, {"series": "A molecule breaks one of its bonds on a bare surface (the etchant: SF₄)", "what_changes": "the surface and its site", "here": "bare Si(111), with adatoms and rest atoms (2×2)"}], "method": {"slab": "The slab was cut from the bulk crystal, with 3 bilayers, adatoms on T4 sites and an H-capped back. The lowest bilayer and its H are held. For this record DFT relaxed all but the 36 held atoms of the slab's 87 (Si₇₅H₁₂), in a periodic cell of 13.31 by 13.31 Å at 120° (1.54 nm²) that is 25 Å high.", "dft": "Plane-wave PAW DFT, with a cutoff of 570 eV (around which the plane waves fade out), a 2×2 mesh of k-points shifted from Γ by 0.5 and 0.5 of a step, Gaussian smearing of 0.01 eV and a dipole correction. Each gas is one molecule in a box, at the same cutoff. Structures were converged on r²SCAN+rVV10's own forces, to 0.03 eV/Å unless a doubt says otherwise, by our optimiser, in which a learned potential only chooses the next point. Each energy is then a single point with a search for lower electronic states, magnetic ones included. The values in HSE06-D3(BJ), rev-vdW-DF2 and RPBE are such single points on r²SCAN+rVV10's structures, and not those methods' own minima or saddles. RPBE has no dispersion term, so can put a state that dispersion binds, as it does a large adsorbed molecule, far too high.", "search": "Paths were searched with the potential PET-MAD (PET-MAD-S 1.6, learned from r²SCAN without spin), with D3(BJ) added. From 8 choices of reacting atoms it relaxed 112 poses with the bonds half made, tried to climb from 19 of them to saddles, and drove the bonds from 10 other starts, and found 6 paths, repeats included. The choices were of these sorts: with only F drawn to Si; with F drawn to Si and S to Si. 4 of the lowest paths were then tried in DFT. The record gives one that runs downhill from the gas if there is one, and otherwise the lowest, preferring those without side reactions. Each saddle has a negative curvature in DFT, and was followed down on both sides. A lower path, or another reaction altogether, may exist. Any barrier between the gas and the path's start wasn't searched for in DFT. Beside those counts, a second search from 40 new starts, with another learned potential, offered DFT no further path. The lowest product was sought from poses of the whole gas, and then by 652 relaxations in another learned potential, with the fragments set down at random sites or as in like cases' products. DFT relaxed 4 of the forms that those searches gave, and 1 more, built by rule from this or like cases' products. The times that are listed leave out those searches' runs on the potentials.", "zero_point_terms": "They are harmonic, from the vibrations of 14 atoms at and around the reacting bonds, with all the others held.", "warnings": "The optimiser's points go through the program's interface for dynamics, which can warn of a trajectory's energy whenever the search jumps to an unrelated structure. A real change of electronic state at a given structure shows against its single point, and is then listed as a doubt."}, "known_errors": ["This sort of step hasn't been checked against measurements. Where 17 saddles from the same search were set against experiments, mostly for small molecules on silicon and metals, r²SCAN+rVV10's energy from the gas was off by 0.38 eV on average (70% of their mean size), and too low in 16.", "In a random 44 steps with a whole barrier, a harder search from another seed moved that by a mean 0.04 eV (3%), and lowered no highest saddle by over 0.05 eV, but in two it found only a barrier 0.3 or 0.5 eV (5 or 48%) higher. Of eight with a partial or stray path, it lowered one by 1.05 eV (75% of those barriers' mean). Of 11 with no barrier, it gave a saddle in one. ", "Energies are electronic ones, extrapolated to no smearing, with no zero-point, thermal or entropy terms and no spin–orbit coupling. They hold for this slab and coverage, and the slab's size wasn't varied for this case.", "The usual search tries only some starts, at nearby pairs of sites, so for a dissociation it can miss a much easier route, such as an attack from another side or by a farther atom."], "doubts": ["Some of these results are doubtful; see the notes after them."], "reacting_bonds": {"mechanism_searched": "One S–F bond parts. The halves were drawn towards open atoms of the surface, but are free to end anywhere, or to part further.", "site_and_mechanism": "with F drawn to Si and S to Si", "bonds_to_break": ["F89–S88"], "pairs_that_the_search_drew_together": ["Si73–F89", "Si62–S88"]}, "outcome": "One saddle was found on the path.", "values": [{"quantity": "barrier", "definition": "The energy of the saddle less that of the path's start.", "eV": {"r²SCAN+rVV10": 0.17, "HSE06-D3(BJ)": 0.21, "rev-vdW-DF2": 0.1, "RPBE": 0.24}, "agreement": "The slab's 3 methods with dispersion span 0.11 eV, or 65% of r²SCAN+rVV10's value.", "zero_point_term_to_add_eV": {"r²SCAN+rVV10": -0.01}}, {"quantity": "saddle's energy from the gas", "definition": "The energy of the saddle less that of the reactants apart. It's negative where the saddle lies below the gas's level.", "eV": {"r²SCAN+rVV10": -0.48, "HSE06-D3(BJ)": -0.25, "rev-vdW-DF2": -0.54, "RPBE": 0.2}, "agreement": "The slab's 3 methods with dispersion agree on the sign, and span 0.29 eV, or 60% of r²SCAN+rVV10's value. RPBE, without dispersion, has the opposite sign to r²SCAN+rVV10.", "zero_point_term_to_add_eV": {"r²SCAN+rVV10": -0.01}}, {"quantity": "reverse barrier", "definition": "The energy of the saddle less that of the path's end.", "eV": {"r²SCAN+rVV10": 3.39, "HSE06-D3(BJ)": 3.67, "rev-vdW-DF2": 3.13, "RPBE": 3.27}, "agreement": "The slab's 3 methods with dispersion span 0.54 eV, or 16% of r²SCAN+rVV10's value.", "zero_point_term_to_add_eV": {"r²SCAN+rVV10": -0.03}}, {"quantity": "adsorption energy", "definition": "The energy of the path's start less that of the reactants apart. It's negative where the gas binds, before any of its bonds parts. In that state it already has a chemical bond to the surface (Si62–S88 at 2.52 Å). Only places near the reacting sites were searched.", "eV": {"r²SCAN+rVV10": -0.65, "HSE06-D3(BJ)": -0.46, "rev-vdW-DF2": -0.64, "RPBE": -0.04}, "agreement": "The slab's 3 methods with dispersion agree on the sign, and span 0.19 eV, or 29% of r²SCAN+rVV10's value. RPBE, without dispersion, has the same sign as r²SCAN+rVV10.", "zero_point_term_to_add_eV": {"r²SCAN+rVV10": 0.0}}, {"quantity": "reaction energy", "definition": "The energy of the path's end less that of the reactants apart. It's negative where the step releases energy. The product is the minimum in which this path ends, and may not be the lowest.", "eV": {"r²SCAN+rVV10": -3.87, "HSE06-D3(BJ)": -3.92, "rev-vdW-DF2": -3.68, "RPBE": -3.06}, "agreement": "The slab's 3 methods with dispersion agree on the sign, and span 0.24 eV, or 6% of r²SCAN+rVV10's value. RPBE, without dispersion, has the same sign as r²SCAN+rVV10.", "zero_point_term_to_add_eV": {"r²SCAN+rVV10": 0.02}}], "rate_constants": {"about": "log₁₀ of rates in s⁻¹ over one saddle at one site, by harmonic transition-state theory. Each takes its method's energies, and r²SCAN+rVV10's quantum vibrations of the atoms that the zero-point terms cover, with those under 50 cm⁻¹ raised to that. The spread is that of the methods with dispersion. It isn't the whole error, since tunnelling, other paths, anharmonic motion and the other atoms' entropy are left out. None is given where a barrier is too low for the theory, or from a molecule that the method binds by under 3kT. They haven't been checked against measurements, and aren't rates of growth or etching.", "tables": [{"of": "From the gas over the saddle. It's for a free site and an ideal gas at 1 Torr, and holds while adsorbed molecules mostly desorb again. None is given where they would mostly fill the site.", "rates": [{"celsius": 25, "log10_per_second": {"r²SCAN+rVV10": null, "HSE06-D3(BJ)": 4.4, "rev-vdW-DF2": null, "RPBE": -3.2}}, {"celsius": 250, "log10_per_second": {"r²SCAN+rVV10": null, "HSE06-D3(BJ)": 2.9, "rev-vdW-DF2": null, "RPBE": -1.5}}, {"celsius": 600, "log10_per_second": {"r²SCAN+rVV10": 3.6, "HSE06-D3(BJ)": 2.3, "rev-vdW-DF2": 4.0, "RPBE": -0.3}, "spread_in_decades": 1.7}]}, {"of": "From the path's start over the saddle. The molecule can desorb instead, so this doesn't rank gases by how readily they react.", "rates": [{"celsius": 25, "log10_per_second": {"r²SCAN+rVV10": 9.3, "HSE06-D3(BJ)": 8.6, "rev-vdW-DF2": 10.5, "RPBE": null}, "spread_in_decades": 1.9}, {"celsius": 250, "log10_per_second": {"r²SCAN+rVV10": 10.5, "HSE06-D3(BJ)": 10.1, "rev-vdW-DF2": 11.2, "RPBE": null}, "spread_in_decades": 1.1}, {"celsius": 600, "log10_per_second": {"r²SCAN+rVV10": 11.2, "HSE06-D3(BJ)": 10.9, "rev-vdW-DF2": 11.6, "RPBE": null}, "spread_in_decades": 0.7}]}, {"of": "Backwards from the path's end over the saddle.", "rates": [{"celsius": 25, "log10_per_second": {"r²SCAN+rVV10": -44.6, "HSE06-D3(BJ)": -49.2, "rev-vdW-DF2": -40.3, "RPBE": -42.5}, "spread_in_decades": 8.9}, {"celsius": 250, "log10_per_second": {"r²SCAN+rVV10": -20.1, "HSE06-D3(BJ)": -22.7, "rev-vdW-DF2": -17.6, "RPBE": -18.9}, "spread_in_decades": 5.1}, {"celsius": 600, "log10_per_second": {"r²SCAN+rVV10": -7.0, "HSE06-D3(BJ)": -8.6, "rev-vdW-DF2": -5.6, "RPBE": -6.3}, "spread_in_decades": 3.0}]}]}, "notes": ["A separate search over sites and conformers found no product of this equation alone that lies more than 0.05 eV below this path's."], "states": {"about": "All of these are r²SCAN+rVV10's, unless a key names another method. An atom's number is its place in the cell, and a bonded neighbour is any atom within about 1.3 times the sum of the covalent radii, which at a saddle can be a mere contact. Energies count from the surface before the step, with any arriving gas far away. An imaginary wavenumber is from DFT's curvature along a direction that the optimiser's model gave, so its size is a lower limit. Bader's charges are left out where their basins were doubtful, and on a slab with covalent bonds between like atoms, where their signs can mislead. Löwdin's are on another scale, and are too positive by the electrons that their orbitals miss, as their mean shows. A slab's gap and edges are those of the whole thin slab at its k-points, surface states and underside included, so they aren't the material's own. Those points omit Γ, so they can overstate even the slab's gap, and serve only to compare states. Where a molecule has no bound empty level, its LUMO is a state of its box. The dipole is the whole cell's, and is positive where its positive end is on top.", "in_order": [{"state": "the surface before the step", "is": "a minimum", "bonded_neighbours_Å": {"Si62": "Si59 2.35, Si51 2.35, Si50 2.35", "Si73": "Si49 2.40, Si64 2.47, Si61 2.47, Si65 2.47"}, "loewdin_charges_e": {"Si62": -0.18, "Si73": 0.15, "mean of all atoms": 0.04}, "gap_eV": {"r²SCAN+rVV10": 0.81, "HSE06-D3(BJ)": 1.13}, "band_edges_from_the_vacuum_eV": {"r²SCAN+rVV10": {"highest_filled": -5.11, "lowest_empty": -4.31}, "HSE06-D3(BJ)": {"highest_filled": -5.25, "lowest_empty": -4.11}}, "dipole_e_Å": -0.2}, {"state": "the arriving gas", "is": "a molecule of SF₄", "lengths_Å": {"F89–S88": 1.56}, "bonded_neighbours_Å": {"S88": "F89 1.56, F90 1.56, F92 1.66, F91 1.66", "F89": "S88 1.56"}, "loewdin_charges_e": {"S88": 1.92, "F89": -0.33, "mean of all atoms": 0.08}, "homo_lumo_gap_eV": {"r²SCAN+rVV10": 5.69, "HSE06-D3(BJ)": 7.04}}, {"state": "the path's start", "is": "a minimum", "energy_eV": -0.65, "lengths_Å": {"F89–S88": 1.65, "Si73–F89": 3.89, "Si62–S88": 2.52}, "bonded_neighbours_Å": {"Si62": "Si59 2.33, Si50 2.33, Si51 2.33, S88 2.52", "Si73": "Si49 2.41, Si61 2.46, Si65 2.46, Si64 2.49", "S88": "F90 1.60, F89 1.65, F91 1.72, F92 1.72, Si62 2.52", "F89": "S88 1.65"}, "loewdin_charges_e": {"Si62": -0.03, "Si73": 0.19, "S88": 1.68, "F89": -0.4, "mean of all atoms": 0.05}, "gap_eV": {"r²SCAN+rVV10": 0.6, "HSE06-D3(BJ)": 0.97}, "dipole_e_Å": -0.8}, {"state": "the saddle", "is": "a saddle", "energy_eV": -0.48, "lengths_Å": {"F89–S88": 1.85, "Si73–F89": 2.59, "Si62–S88": 2.39}, "imaginary_wavenumber_per_cm": 196, "bonded_neighbours_Å": {"Si62": "Si50 2.34, Si59 2.34, Si51 2.35, S88 2.39", "Si73": "Si61 2.44, Si65 2.44, Si49 2.46, Si64 2.56", "S88": "F90 1.58, F92 1.73, F91 1.73, F89 1.85, Si62 2.39", "F89": "S88 1.85"}, "loewdin_charges_e": {"Si62": 0.03, "Si73": 0.29, "S88": 1.56, "F89": -0.46, "mean of all atoms": 0.05}, "gap_eV": {"r²SCAN+rVV10": 0.77, "HSE06-D3(BJ)": 1.1}, "dipole_e_Å": -0.76}, {"state": "the path's end", "is": "a minimum", "energy_eV": -3.87, "lengths_Å": {"F89–S88": 4.45, "Si73–F89": 1.6, "Si62–S88": 2.29}, "bonded_neighbours_Å": {"Si62": "S88 2.29, Si59 2.33, Si50 2.33, Si51 2.34", "Si73": "F89 1.60, Si64 2.45, Si61 2.46, Si65 2.46, Si49 2.62", "S88": "F90 1.60, F91 1.73, F92 1.73, Si62 2.29", "F89": "Si73 1.60"}, "loewdin_charges_e": {"Si62": 0.21, "Si73": 0.73, "S88": 1.28, "F89": -0.46, "mean of all atoms": 0.05}, "gap_eV": {"r²SCAN+rVV10": 0.73, "HSE06-D3(BJ)": 1.06}, "dipole_e_Å": -0.46}]}, "structures": {"about": "Positions in Å of the reacting groups and the atoms that hold them, with the vacuum along +z. The minima and saddles are r²SCAN+rVV10's. The slab is periodic in its plane, so two bonded atoms may be printed a cell apart.", "the path's start": "Si49 4.45 -3.85 13.35; Si50 4.38 0.00 13.88; Si51 1.14 1.87 13.90; Si59 1.14 -1.87 13.88; Si61 2.34 -3.86 14.47; Si62 2.23 -0.01 14.75; Si64 5.50 -5.68 14.47; Si65 5.50 -2.03 14.47; Si73 4.44 -3.84 15.75; S88 2.76 -0.93 17.04; F89 3.09 -1.50 18.56; F90 2.03 0.33 17.70; F91 1.23 -1.72 17.09; F92 4.21 0.00 17.09", "the saddle": "Si49 4.47 -3.88 13.35; Si50 4.41 0.00 13.85; Si51 1.13 1.90 13.92; Si59 1.13 -1.89 13.85; Si61 2.36 -3.86 14.46; Si62 2.23 -0.01 14.72; Si64 5.49 -5.66 14.52; Si65 5.50 -2.04 14.46; Si73 4.39 -3.75 15.81; S88 2.93 -1.21 16.66; F89 3.62 -2.41 17.89; F90 2.42 -0.34 17.88; F91 1.40 -2.02 16.79; F92 4.38 -0.30 16.79", "the path's end": "Si49 4.44 -3.84 13.32; Si50 4.48 -0.02 13.89; Si51 1.10 1.95 13.90; Si59 1.11 -1.96 13.89; Si61 2.42 -3.88 14.54; Si62 2.23 -0.01 14.51; Si64 5.45 -5.60 14.54; Si65 5.48 -2.11 14.54; Si73 4.44 -3.85 15.94; S88 2.24 -0.03 16.81; F89 4.43 -3.82 17.54; F90 1.46 1.31 17.21; F91 0.68 -0.79 16.77; F92 3.67 0.94 16.77"}, "notes_on_the_results": {"doubts": ["The (2×2) pattern is a model of the real face's larger 7×7 reconstruction."]}, "run_times": ["search for the step's paths with the learned potential PET-MAD and D3(BJ) (92 atoms): 2,740 s on 16 vCPUs (AMD EPYC).", "starts for a second search with the learned potential PET-MAD and D3(BJ) (92 atoms): 166 s on 8 vCPUs (Intel Xeon).", "searches for saddles and their ends with a learned potential, and not DFT (92 atoms): 90 s on one shared H100.", "r²SCAN+rVV10 relaxation, with the learned potential PET-MAD choosing the steps, 10 runs (87 to 92 atoms): 53 to 492 s each on 16 vCPUs (AMD EPYC 9755, Intel Xeon, Intel Xeon 6975P-C).", "r²SCAN+rVV10 single point, with a search for lower electronic states, 13 runs (87 to 92 atoms): 151 to 1,086 s each on 16 vCPUs (AMD EPYC, AMD EPYC 9755, Intel Xeon, Intel Xeon 6975P-C).", "r²SCAN+rVV10 relaxation of a molecule in the DFT code, with the learned potential PET-MAD choosing the steps (5 atoms): 26 s on 8 vCPUs (AMD EPYC).", "r²SCAN+rVV10 single point of a molecule in the DFT code, with a search for lower electronic states (5 atoms): 24 s on 8 vCPUs (AMD EPYC).", "r²SCAN+rVV10 search for saddles and their ends in the DFT code, with the learned potential PET-MAD choosing the steps (92 atoms): 1,092 s on 16 vCPUs (AMD EPYC).", "rev-vdW-DF2 single point of a molecule in the DFT code, with a search for lower electronic states (5 atoms): 17 s on 8 vCPUs (AMD EPYC).", "RPBE single point of a molecule in the DFT code, with a search for lower electronic states (5 atoms): 8 s on 8 vCPUs (AMD EPYC).", "HSE06-D3(BJ) single point of a molecule in the DFT code, with a search for lower electronic states (5 atoms): 17 s on 8 vCPUs (AMD EPYC).", "rev-vdW-DF2 single point, with a search for lower electronic states (87 atoms): 83 s on 16 vCPUs (AMD EPYC).", "RPBE single point, with a search for lower electronic states (87 atoms): 121 s on 16 vCPUs (AMD EPYC 9755).", "HSE06-D3(BJ) single point, with a search for lower electronic states (87 atoms): 17 s on one H100.", "rev-vdW-DF2 single points on 3 structures in the DFT code, with a search for lower electronic states (92 atoms): 308 s on 16 vCPUs (AMD EPYC).", "RPBE single points on 3 structures in the DFT code, with a search for lower electronic states (92 atoms): 590 s on 16 vCPUs (Intel Xeon).", "HSE06-D3(BJ) single points on 3 structures in the DFT code, with a search for lower electronic states (92 atoms): 2,343 s on 16 vCPUs (AMD EPYC 9755).", "r²SCAN+rVV10 force constants by finite differences in the DFT code, 4 runs (87 to 92 atoms): 870 to 1,991 s each on 16 vCPUs (AMD EPYC 9755, Intel Xeon).", "r²SCAN+rVV10 force constants by finite differences in the DFT code (5 atoms): 89 s on 8 vCPUs (AMD EPYC)."]}